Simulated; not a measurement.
{"material": "amorphous SiO₂/largely crystalline HfO₂ with an oxide layer of 75% Ac and 25% Gd", "family": "dipole layers between amorphous silica and largely crystalline hafnia", "design": {"dopant": "Gd", "codopant": "Ac", "share": 75}, "added_cations_1e14_per_cm2": {"Ac": 5.44, "Gd": 1.81}, "method": "Learned potentials made this structure. NEP89 quenched the two films, and PET-MAD relaxed them, and then, with every mass set to 25 u, melted the middle of the stack at 5000 K, held it at 3200 K for 4.5 ps, cooled it to 1400 K in 9 ps and then to 100 K, and relaxed it. r²SCAN in VASP at 420 eV (PAW, Γ point, dipole correction) then relaxed it for up to 12 steps, towards 0.12 eV/Å. Atoms tagged 0 stayed where the potentials put them, and those tagged 2 moved as one body. A threshold shift is the vacuum step of a blank, which is the same stack with a layer of HfO₂, less this stack's. The learned potential is poor for open 4f shells, so it melted Y in place of Gd, and only the DFT relaxation tells the two apart. There Gd is trivalent, with its 4f electrons held in the core, so their levels are left out of the gap. Our DFT code has no PAW file of Eu, Gd or Yb with 4f in the core, so VASP calculated these cells. The undoped ones are our DFT code's.", "check_against_measurements": "This method missed its check: for six elements, differences between mean shifts were 0.32 V off, where 0.25 was allowed and predicting no change gives 0.44. That supports a large change's direction, and not its size. The other quantities are unchecked. No measured shift was compared for Ac. Measured with Gd alone, in other stacks: about −0.35 V from a cap of unknown dose, though +0.11 V without the gate's silicon overlayer (Caraveo-Frescas et al., Applied Physics Letters, 2012).", "limits": "There is no silicon channel, gate metal or fixed charge, and the layer was put at the interface by hand. The potentials have no explicit long-range electrostatics. PET-MAD's energies favour large dipoles more than r²SCAN's do, so it probably exaggerates differences between layers. The slab's free faces can set its gap. The melt's height is fixed by an assumed volume for each oxide, which the added thickness mostly repeats.", "note": "This is one small glass. Its step scatters from glass to glass by 0.6 to 1.2 V, depending on the layer, so only the mean of many is a prediction. A state's shares are of its weight inside VASP's PAW spheres, and another division would give other shares.", "zero_of_the_shifts": "The blank only adds HfO₂ to HfO₂, which should shift nothing, yet its vacuum step lies 0.26 ± 0.05 V from that of the stack with no layer, for an unknown cause. So the zero of these shifts is unsure by about that much, and those from the blank were mostly more negative than the measured ones.", "threshold_shift_of_all_cells_V": {"mean": -0.62, "standard_error": 0.065, "cells": 128, "mean_from_the_stack_with_no_layer": -0.355}, "r2SCAN": {"vacuum_step_hafnia_less_silica_eV": -0.319, "slab_gap_eV": 3.848, "highest_filled_state_shares": {"O": 0.95, "Si": 0.0, "Hf": 0.05, "Ac": 0.0, "Gd": 0.0}, "lowest_empty_state_shares": {"O": 0.33, "Si": 0.07, "Hf": 0.14, "Ac": 0.29, "Gd": 0.17}, "threshold_shift_V": -1.587, "largest_force_left_eV_per_angstrom": 0.214, "dopants": {"Ac": {"effective_coordination_number": 5.51, "oxygen_bond_angstrom": 2.533, "share_of_its_oxygens_on_Si": 0.59, "share_of_its_oxygens_on_Hf": 0.41}, "Gd": {"effective_coordination_number": 5.55, "oxygen_bond_angstrom": 2.33, "share_of_its_oxygens_on_Si": 0.6, "share_of_its_oxygens_on_Hf": 0.4}}, "Si_O_Si_bridges": 40, "oxygens_on_one_Si": 16, "O_O_bonds": 0}, "structure_from_the_learned_potentials": {"cell_angstrom": [10.5, 10.5, 30.0], "elements": "O O O O O Si O Si O O O O Si O Si O Si O Si O O O O Si O Si Si Si O Si O O O Si O Si Si O Si Si O O Si O O Si O Si O O O O O O O Si Si O O O O Si O O O O O O Si O O Si O Hf O O O O Hf Hf O O Hf O O Hf O O Hf O Hf O O O O O Hf O Hf O O O O O O O Hf O O O Hf Hf Hf O O Hf O Hf Hf O O O Hf Hf Hf O O O O O O Hf Hf Hf O O Hf O O O O O O Hf O O O Ac O O O O Ac O Ac Ac O O Gd Gd Ac Ac O O", "tags": "00010111010101100110000000010110111000000010110111001100010111111011110112222121121122112121222212112222122121122112121222111122211211121111121211111111111111111111", "positions_angstrom": [[1.98, 3.914, 8.152], [7.871, 2.614, 8.27], [5.545, 5.747, 6.774], [5.074, 8.031, 10.696], [4.013, 0.08, 6.194], [1.26, 1.898, 12.0], [3.491, 4.79, 10.754], [9.531, 2.965, 15.683], [9.98, 6.447, 5.393], [8.623, 2.452, 14.363], [4.756, 4.007, 8.542], [8.975, 4.384, 16.252], [0.583, 4.335, 8.882], [6.819, 9.795, 10.271], [7.078, 7.966, 14.927], [0.914, 9.46, 9.132], [7.845, 2.907, 6.655], [9.802, 0.114, 14.38], [2.023, 0.023, 9.741], [8.814, 4.104, 6.134], [8.344, 1.584, 5.82], [6.611, 7.559, 8.451], [1.002, 4.284, 5.739], [5.262, 9.753, 6.81], [1.362, 9.98, 6.618], [8.335, 0.04, 6.342], [10.143, 5.045, 6.233], [8.193, 10.213, 11.041], [5.351, 8.254, 6.187], [5.611, 3.53, 13.97], [8.964, 8.784, 11.456], [2.798, 0.661, 8.446], [8.269, 3.436, 10.778], [8.591, 7.398, 12.409], [2.191, 1.064, 13.051], [9.176, 7.733, 6.031], [5.084, 4.227, 6.972], [10.095, 8.07, 7.328], [2.203, 3.553, 6.564], [0.196, 9.522, 7.683], [6.27, 3.27, 6.404], [4.989, 9.603, 8.397], [9.076, 1.216, 13.443], [9.394, 0.018, 7.597], [8.864, 0.891, 10.131], [4.752, 3.944, 10.134], [2.123, 1.965, 6.259], [2.006, 4.9, 11.441], [5.492, 7.717, 14.993], [6.019, 4.851, 10.671], [6.756, 10.362, 6.681], [8.835, 9.25, 5.413], [2.078, 6.143, 12.431], [8.152, 6.015, 11.639], [10.26, 2.956, 9.055], [2.582, 0.539, 6.847], [6.294, 7.138, 6.904], [2.835, 9.802, 10.92], [7.734, 7.048, 6.223], [6.008, 3.397, 15.541], [10.206, 1.712, 12.385], [7.369, 4.57, 11.525], [6.85, 4.066, 12.991], [1.716, 3.455, 12.198], [1.406, 1.35, 10.494], [10.331, 5.324, 7.835], [4.807, 2.436, 10.655], [0.87, 5.055, 10.289], [8.81, 2.446, 9.58], [4.953, 2.088, 13.575], [3.7, 4.014, 6.156], [5.848, 8.643, 9.454], [5.425, 2.363, 20.942], [1.851, 7.405, 23.08], [5.349, 0.722, 24.607], [0.101, 1.036, 22.781], [5.348, 3.529, 24.545], [2.154, 4.778, 20.066], [8.852, 2.155, 23.075], [1.89, 0.862, 18.433], [8.921, 2.394, 20.822], [1.849, 0.722, 24.603], [3.608, 3.351, 20.482], [3.488, 2.188, 18.826], [5.352, 8.782, 24.554], [5.352, 7.406, 23.084], [8.862, 7.708, 21.019], [1.847, 10.177, 20.289], [3.602, 10.071, 24.179], [1.761, 7.67, 20.838], [0.103, 10.073, 24.177], [0.014, 10.28, 18.304], [3.6, 1.037, 22.787], [8.851, 5.97, 24.605], [5.346, 5.969, 24.607], [7.105, 8.814, 22.602], [9.298, 10.04, 16.4], [0.101, 6.289, 22.785], [9.021, 1.252, 18.991], [5.337, 7.681, 20.945], [1.849, 5.969, 24.6], [3.6, 6.289, 22.785], [1.847, 3.529, 24.54], [7.1, 6.29, 22.792], [2.267, 1.053, 16.506], [3.594, 3.559, 22.59], [0.098, 4.818, 24.17], [7.833, 10.425, 17.929], [0.1, 8.809, 22.599], [7.286, 2.425, 18.825], [0.203, 3.655, 20.452], [3.597, 4.819, 24.171], [5.35, 2.155, 23.078], [8.765, 4.891, 20.897], [3.542, 7.298, 19.051], [7.102, 10.072, 24.183], [5.178, 4.754, 20.255], [1.85, 2.154, 23.071], [7.134, 9.048, 20.536], [1.854, 8.78, 24.549], [8.85, 3.531, 24.544], [0.096, 3.56, 22.587], [1.566, 6.393, 19.026], [5.478, 6.43, 19.254], [0.114, 9.085, 20.398], [3.465, 9.837, 18.332], [7.099, 3.563, 22.592], [7.101, 1.04, 22.794], [8.852, 8.781, 24.557], [10.404, 5.126, 18.977], [2.952, 8.262, 14.125], [7.099, 4.82, 24.176], [7.087, 3.647, 20.438], [3.55, 8.957, 20.304], [8.843, 10.224, 20.43], [8.856, 0.723, 24.604], [8.824, 6.311, 19.547], [1.838, 2.449, 21.038], [7.243, 5.147, 18.818], [7.893, 0.501, 12.482], [9.403, 1.675, 16.697], [3.61, 8.813, 22.597], [5.453, 10.065, 20.103], [8.852, 7.408, 23.085], [1.67, 6.376, 16.983], [9.868, 7.148, 13.366], [7.167, 7.663, 19.072], [2.685, 2.689, 14.918], [0.507, 3.38, 15.159], [5.136, 6.186, 17.312], [10.404, 7.644, 18.982], [4.412, 4.639, 13.883], [4.416, 6.812, 12.73], [7.594, 9.363, 15.519], [3.535, 7.903, 16.481], [1.02, 9.041, 13.293], [10.493, 8.499, 15.806], [0.334, 2.281, 18.965], [10.196, 6.356, 15.616], [6.878, 5.029, 16.6], [5.54, 0.909, 18.158], [4.726, 0.527, 11.827], [7.282, 7.861, 13.262], [7.943, 6.757, 15.635]]}, "structure_after_r2SCAN": {"cell_angstrom": [10.5, 10.5, 30.0], "elements": "O O O O O Si O Si O O O O Si O Si O Si O Si O O O O Si O Si Si Si O Si O O O Si O Si Si O Si Si O O Si O O Si O Si O O O O O O O Si Si O O O O Si O O O O O O Si O O Si O Hf O O O O Hf Hf O O Hf O O Hf O O Hf O Hf O O O O O Hf O Hf O O O O O O O Hf O O O Hf Hf Hf O O Hf O Hf Hf O O O Hf Hf Hf O O O O O O Hf Hf Hf O O Hf O O O O O O Hf O O O Ac O O O O Ac O Ac Ac O O Gd Gd Ac Ac O O", "tags": "00010111010101100110000000010110111000000010110111001100010111111011110112222121121122112121222212112222122121122112121222111122211211121111121211111111111111111111", "positions_angstrom": [[1.98, 3.914, 8.152], [7.871, 2.614, 8.27], [5.545, 5.747, 6.774], [5.086, 8.092, 10.671], [4.013, 0.08, 6.194], [1.355, 1.941, 11.909], [3.536, 4.767, 10.735], [9.546, 3.016, 15.396], [9.98, 6.447, 5.393], [8.698, 2.422, 14.083], [4.756, 4.007, 8.542], [8.903, 4.381, 15.95], [0.583, 4.335, 8.882], [6.892, 9.753, 10.172], [7.426, 8.011, 14.705], [0.914, 9.46, 9.132], [7.845, 2.907, 6.655], [10.005, 0.096, 14.098], [2.017, 0.042, 9.72], [8.814, 4.104, 6.134], [8.344, 1.584, 5.82], [6.611, 7.559, 8.451], [1.002, 4.284, 5.739], [5.262, 9.753, 6.81], [1.362, 9.98, 6.618], [8.335, 0.04, 6.342], [10.143, 5.045, 6.233], [8.281, 10.143, 10.903], [5.351, 8.254, 6.187], [5.765, 3.372, 13.948], [9.107, 8.719, 11.184], [2.798, 0.661, 8.446], [8.273, 3.338, 10.781], [8.784, 7.349, 12.158], [2.279, 1.104, 12.935], [9.176, 7.733, 6.031], [5.084, 4.227, 6.972], [10.095, 8.07, 7.328], [2.203, 3.553, 6.564], [0.196, 9.522, 7.683], [6.27, 3.27, 6.404], [4.989, 9.603, 8.397], [9.198, 1.176, 13.216], [9.394, 0.018, 7.597], [8.925, 0.84, 10.012], [4.751, 3.822, 10.138], [2.123, 1.965, 6.259], [2.062, 4.936, 11.424], [5.906, 7.476, 14.853], [6.024, 4.747, 10.694], [6.756, 10.362, 6.681], [8.835, 9.25, 5.413], [2.225, 6.168, 12.431], [8.19, 5.972, 11.463], [10.26, 2.956, 9.055], [2.582, 0.539, 6.847], [6.294, 7.138, 6.904], [2.742, 9.743, 10.89], [7.734, 7.048, 6.223], [6.207, 3.161, 15.502], [10.278, 1.744, 12.158], [7.422, 4.517, 11.488], [6.961, 4.112, 13.012], [1.762, 3.505, 12.18], [1.515, 1.442, 10.391], [10.331, 5.324, 7.835], [4.763, 2.325, 10.654], [0.909, 5.079, 10.277], [8.828, 2.404, 9.56], [5.08, 1.972, 13.545], [3.7, 4.014, 6.156], [5.875, 8.663, 9.423], [5.636, 2.563, 20.196], [2.108, 7.624, 22.346], [5.605, 0.941, 23.874], [0.357, 1.255, 22.048], [5.604, 3.748, 23.812], [2.352, 4.964, 19.427], [9.108, 2.374, 22.341], [2.136, 1.075, 17.997], [9.178, 2.631, 20.194], [2.105, 0.942, 23.869], [3.852, 3.562, 19.773], [3.681, 2.502, 18.022], [5.609, 9.002, 23.82], [5.609, 7.625, 22.35], [9.089, 7.886, 20.26], [2.132, 10.325, 19.704], [3.858, 10.29, 23.445], [1.925, 7.802, 20.184], [0.359, 10.292, 23.444], [0.249, 10.41, 17.868], [3.857, 1.256, 22.054], [9.108, 6.189, 23.871], [5.603, 6.188, 23.874], [7.362, 9.033, 21.869], [9.65, 9.992, 16.052], [0.357, 6.508, 22.052], [9.256, 1.399, 18.518], [5.594, 7.919, 20.27], [2.106, 6.188, 23.867], [3.857, 6.508, 22.051], [2.104, 3.749, 23.806], [7.357, 6.509, 22.058], [2.174, 1.037, 16.06], [3.851, 3.778, 21.856], [0.355, 5.038, 23.436], [8.003, 10.378, 17.806], [0.357, 9.029, 21.866], [7.581, 2.581, 18.244], [0.444, 3.895, 19.729], [3.853, 5.038, 23.438], [5.606, 2.374, 22.345], [9.051, 5.09, 20.131], [3.761, 7.592, 18.486], [7.359, 10.291, 23.45], [5.4, 4.967, 19.741], [2.106, 2.373, 22.338], [7.461, 9.328, 19.685], [2.111, 9.0, 23.815], [9.106, 3.75, 23.81], [0.352, 3.779, 21.853], [1.817, 6.598, 18.434], [5.668, 6.596, 18.703], [0.374, 9.238, 19.743], [3.774, 10.13, 17.742], [7.355, 3.782, 21.859], [7.358, 1.259, 22.06], [9.109, 9.001, 23.823], [10.65, 5.33, 18.198], [3.541, 8.664, 13.582], [7.356, 5.039, 23.443], [7.319, 3.863, 19.755], [3.921, 9.244, 19.674], [9.203, 10.444, 20.015], [9.112, 0.942, 23.871], [9.029, 6.508, 18.79], [2.116, 2.603, 20.284], [7.374, 5.326, 18.202], [8.008, 0.404, 12.344], [9.49, 1.651, 16.325], [3.866, 9.032, 21.864], [5.708, 10.298, 19.492], [9.109, 7.628, 22.351], [2.01, 6.512, 16.413], [10.077, 7.034, 13.043], [7.351, 7.793, 18.352], [2.74, 2.861, 14.794], [0.501, 3.626, 14.923], [5.034, 6.106, 16.917], [10.632, 7.812, 18.264], [4.629, 4.559, 13.963], [4.678, 6.676, 12.567], [7.807, 9.453, 15.29], [3.782, 8.155, 16.033], [1.265, 8.97, 13.002], [10.798, 8.515, 15.386], [0.535, 2.478, 18.324], [10.49, 6.15, 15.321], [6.819, 5.256, 15.979], [5.83, 1.204, 17.434], [4.684, 0.28, 11.922], [7.54, 7.92, 13.048], [8.362, 6.884, 15.421]]}, "run_times": ["melt and quench of 2 cells with the learned potential PET-MAD, 64 runs (164 atoms): 2,941 to 5,178 s each on 4 vCPUs (AMD EPYC, Intel Xeon).", "r²SCAN relaxation in VASP, 128 runs (164 atoms): 1,108 to 4,688 s each on 16 vCPUs (AMD EPYC, Intel Xeon).", "HSE06 single point in VASP, 4 runs (164 atoms): 1,620 to 2,258 s each on 16 vCPUs (AMD EPYC, Intel Xeon)."]}